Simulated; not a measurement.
{"formula": "ScSbSe", "space_group": "P4/nmm", "property": "Bader charges", "method": {"name": "r²SCAN, with Bader's analysis of the density", "program": "our DFT code", "known_error": "In our tests on over 100 crystals, our DFT code's and VASP's mean charges of an element differed by 0.01 e in the median, and by about 0.3 e at most, in perchlorates, where our DFT code's match a calculation with all the electrons."}, "notes": ["A Bader charge is not an oxidation state: in a salt it's usually smaller, and in an alloy it also counts how the atoms share the space.", "Our own script averages the atoms' charges, and gives any maximum of the density on a bond between two like atoms of a non-metal or metalloid to those atoms.", "Electrons between the atoms, as in an electride, count as an atom's unless the density has a maximum there.", "The values leave out spin–orbit coupling."], "structure": {"origin_choice": 2, "cell": {"a": 3.855, "c": 9.831}, "sites": [["Sc", "2c", 0.25, 0.25, 0.1325], ["Sb", "2c", 0.25, 0.25, 0.4415], ["Se", "2c", 0.25, 0.25, 0.8557]], "relaxed_in": "r²SCAN", "starting_structure": "a calculated one from the Alexandria database"}, "values": {"mean_charges_e": {"Sc": 1.65, "Sb": -0.22, "Se": -1.43}, "mean_basin_volumes_Å3": {"Sc": 11.6, "Sb": 30.6, "Se": 30.8}}, "ground_state": {"method": "r²SCAN", "program": "our DFT code", "energy_above_hull_meV_per_atom": 103, "magnetic_order": "none"}, "run_times": {"this_property": ["Our DFT code, r²SCAN single point with Bader charges (6 atoms, 588 k-points): 14 s on 4 vCPUs (AMD EPYC)."]}}